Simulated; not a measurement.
{"formula": "Na2CaCuBr5", "space_group": "Cmc2_1", "property": "orbital make-up of the electronic states", "method": {"name": "r²SCAN+rVV10, with Löwdin's projections of the states", "program": "our DFT code", "known_error": "In our tests on 61 crystals, our DFT code and VASP agreed within 0.05 eV on a centre and 1 point on a share nine times in ten, but another choice of orbitals often changes a share by 10 to 60% of itself, and typically moves a centre by 0.1 eV, or by 0.3 for an early metal's d and 0.7 for a metal's p."}, "notes": ["Our DFT code projects the states on free atoms' orbitals, made orthogonal by Löwdin's method, and our own script averages over energy, so counts and shares are approximate.", "A shell's centre is the mean energy of the middle 80% of its filled states, over all its element's atoms, and its marks are the means around their 10% and 90% points. Its count includes its share of the bonds, so a formally empty shell has one too.", "Energies are from the valence-band top, and states are counted down to −12 eV, or −17 for Br 4p. A shell may have gaps between its marks, so its centre is a mean and needn't be a level. Weight in a distant band can pull a mark far out, and the centre too.", "The shares of the highest filled and the lowest empty state are means over any states that are degenerate with them. Those within 0.3 eV can differ, since a flatter band nearby can outweigh that state.", "The empty d shell of Ca is projected on for the shares, and not for the counts.", "The d shell of Ca is wide enough to take in part of the neighbours' states, so its weight in the filled states can be too high.", "These states are calculated without spin–orbit coupling, which would split Br 4p.", "The remaining notes are on the crystal's structure and ground state.", "r²SCAN binds monovalent Cu in halides too weakly against divalent Cu and the metal, by 0.3 to 0.5 eV for each Cu atom in our tests against measurement. So it makes the real CuCl, CuBr and CuI unstable, and halides with less Cu too stable.", "r²SCAN+rVV10 puts Cu's and Ag's filled d levels too high, so such a compound's gap is typically 1 to 2 eV too narrow, and can close."], "caution": "Some of these results are doubtful; see the notes after them.", "structure": {"cell": {"a": 4.077, "b": 18.176, "c": 12.904}, "sites": [["Na", "4a", 0, 0.0955, 0], ["Na", "4a", 0, 0.1117, 0.3303], ["Ca", "4a", 0, 0.1993, 0.6403], ["Cu", "4a", 0, 0.4367, 0.2417], ["Br", "4a", 0, 0.041, 0.6433], ["Br", "4a", 0, 0.3059, 0.2978], ["Br", "4a", 0, 0.2974, 0.9853], ["Br", "4a", 0, 0.357, 0.6573], ["Br", "4a", 0, 0.5022, 0.4037]], "relaxed_in": "r²SCAN+rVV10", "starting_structure": "a calculated one from the Alexandria database"}, "values": {"filled_shells": {"Cu 3d": {"electrons_per_atom": 9.9, "centre_eV": -0.87, "lower_mark_eV": -3.0, "upper_mark_eV": -0.3}, "Br 4p": {"electrons_per_atom": 5.7, "centre_eV": -3.4, "lower_mark_eV": -4.6, "upper_mark_eV": -2.1}}, "shares_within_0.3_eV_of_the_valence_band_top_percent": {"Cu 3d": 72, "Br 4p": 26, "Ca 3d": 1, "the rest": 2}, "shares_within_0.3_eV_of_the_conduction_band_bottom_percent": {"Br 4p": 5, "Ca 3d": 1, "the rest": 94}, "shares_of_the_highest_filled_state_percent": {"Cu 3d": 71, "Br 4p": 28, "the rest": 1}, "shares_of_the_lowest_empty_state_percent": {"Br 4p": 3, "the rest": 97}}, "ground_state": {"method": "r²SCAN+rVV10", "program": "our DFT code", "energy_above_hull_meV_per_atom": 39, "magnetic_order": "none"}, "notes_on_the_results": {"notes": ["The rest of the states lies in shells that aren't named, such as most elements' outer s, or in no orbital, as between the atoms. At the conduction-band bottom it is so large that the named shells are a poor description. Most metals' empty p shells aren't projected on, so their neighbours' counts and shares take in part of that weight."]}, "run_times": {"this_property": ["Our DFT code, r²SCAN+rVV10 single point with density of states, 2 runs (18 atoms, 147 k-points, 980-point k-mesh for the density of states): 3.6 to 3.8 min each on 16 vCPUs (Intel Xeon).", "Of these, the runs added for the analysis of the shells (methods run: r²SCAN+rVV10) used 60 vCPU-minutes.", "Of these, the runs added for the analysis of the band edges (methods run: r²SCAN+rVV10) used 58 vCPU-minutes.", "A calculation may also rest on runs that weren't added for it."]}}